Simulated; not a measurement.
{"material": "amorphous SiO₂/largely crystalline HfO₂ with an oxide layer of 75% Ti and 25% Tb", "family": "dipole layers between amorphous silica and largely crystalline hafnia", "design": {"dopant": "Tb", "codopant": "Ti", "share": 75}, "added_cations_1e14_per_cm2": {"Tb": 1.81, "Ti": 5.44}, "method": "Learned potentials made this structure. NEP89 quenched the two films, and PET-MAD relaxed them, and then, with every mass set to 25 u, melted the middle of the stack at 5000 K, held it at 3200 K for 4.5 ps, cooled it to 1400 K in 9 ps and then to 100 K, and relaxed it. r²SCAN in our DFT code at 500 eV (PAW, Γ point, dipole correction) then relaxed it for up to 12 steps, towards 0.12 eV/Å. Atoms tagged 0 stayed where the potentials put them, and those tagged 2 moved as one body. The undoped stacks' and crystalline oxides' values were calculated beforehand in our DFT code, with the same PAW files. A threshold shift is the vacuum step of a blank, which is the same stack with a layer of HfO₂, less this stack's. The learned potential is poor for open 4f shells, so it melted Y in place of Tb, and only the DFT relaxation tells the two apart. There Tb is trivalent, with its 4f electrons held in the core, so their levels are left out of the gap.", "check_against_measurements": "This method missed its check: for six elements, differences between mean shifts were 0.32 V off, where 0.25 was allowed and predicting no change gives 0.44. That supports a large change's direction, and not its size. The other quantities are unchecked. No measured shift was compared for Tb. Measured with Ti alone, in other stacks: about +0.25 V for 1 nm of its oxide (Maeng et al., Applied Physics Letters 96, 082905, 2010).", "limits": "There is no silicon channel, gate metal or fixed charge, and the layer was put at the interface by hand. The potentials have no explicit long-range electrostatics. PET-MAD's energies favour large dipoles more than r²SCAN's do, so it probably exaggerates differences between layers. The slab's free faces can set its gap. The melt's height is fixed by an assumed volume for each oxide, which the added thickness mostly repeats.", "note": "This is one small glass. Its step scatters from glass to glass by 0.6 to 1.2 V, depending on the layer, so only the mean of many is a prediction. A state's shares are as our DFT code divides it among the atoms, and another division would give other shares.", "caution": "Some of these results are doubtful; see the notes after them.", "zero_of_the_shifts": "The blank only adds HfO₂ to HfO₂, which should shift nothing, yet its vacuum step lies 0.26 ± 0.05 V from that of the stack with no layer, for an unknown cause. So the zero of these shifts is unsure by about that much, and those from the blank were mostly more negative than the measured ones. This layer's mean shift is negative from the blank and positive from the stack with no layer, so the calculation doesn't show which way it moves a threshold.", "threshold_shift_of_all_cells_V": {"mean": -0.127, "standard_error": 0.06, "cells": 128, "mean_from_the_stack_with_no_layer": 0.138}, "r2SCAN": {"vacuum_step_hafnia_less_silica_eV": -1.272, "slab_gap_eV": 3.445, "highest_filled_state_shares": {"Si": 0.0, "O": 0.94, "Hf": 0.02, "Ti": 0.02, "Tb": 0.01}, "lowest_empty_state_shares": {"Si": 0.02, "O": 0.21, "Hf": 0.0, "Ti": 0.76, "Tb": 0.0}, "threshold_shift_V": -0.75, "largest_force_left_eV_per_angstrom": 0.085, "dopants": {"Tb": {"effective_coordination_number": 4.97, "oxygen_bond_angstrom": 2.24, "share_of_its_oxygens_on_Si": 0.25, "share_of_its_oxygens_on_Hf": 0.67}, "Ti": {"effective_coordination_number": 4.2, "oxygen_bond_angstrom": 1.844, "share_of_its_oxygens_on_Si": 0.39, "share_of_its_oxygens_on_Hf": 0.48}}, "Si_O_Si_bridges": 41, "oxygens_on_one_Si": 15, "O_O_bonds": 0}, "structure_from_the_learned_potentials": {"cell_angstrom": [10.5, 10.5, 29.0], "elements": "Si O Si O Si O Si Si O O O Si O Si O O O Si O O O O Si O Si O O O O Si O O O O O O Si Si Si Si Si O O O O O Si O O O O O O O O O Si O O O Si Si O O O Si O Si O O Si Si O O Hf Hf O O Hf O Hf O O O O Hf Hf O Hf O Hf O O Hf O O O O O Hf O Hf O O O O Hf O O O O Hf O O Hf O O Hf Hf O O Hf O Hf Hf O Hf O O O Hf O O O Hf O O O O O O Hf Hf O Ti O O O O O Ti O Tb Ti Ti O Ti O O O Ti O Tb O O O O", "tags": "01010000111111011111110110011001001011101000011110000010000101001101001012122112212112211222111221112121111122121111221112221212122122122212122211111111111111111111111", "positions_angstrom": [[3.743, 9.258, 7.258], [6.398, 2.566, 11.09], [0.996, 9.025, 6.417], [2.691, 5.031, 10.666], [5.669, 6.847, 7.424], [3.729, 0.395, 7.472], [1.188, 6.043, 6.097], [9.689, 3.949, 5.866], [8.734, 6.955, 13.024], [10.212, 8.606, 11.62], [4.79, 0.128, 11.109], [8.649, 0.248, 8.858], [1.546, 7.352, 10.035], [2.568, 3.717, 11.615], [6.398, 7.084, 8.849], [0.057, 4.685, 10.0], [2.56, 4.344, 13.156], [10.295, 3.824, 11.343], [8.874, 3.119, 11.176], [7.9, 7.753, 10.723], [3.74, 2.686, 11.316], [3.001, 9.644, 13.043], [3.985, 4.706, 6.219], [8.077, 9.508, 12.735], [5.496, 7.887, 14.574], [5.349, 4.508, 5.293], [6.988, 3.467, 7.127], [10.291, 0.451, 12.659], [6.013, 8.63, 15.957], [10.188, 5.199, 8.532], [9.614, 4.097, 7.493], [9.225, 0.232, 10.364], [8.946, 6.193, 8.816], [3.477, 3.138, 6.457], [3.462, 7.296, 11.976], [4.702, 2.614, 8.539], [4.531, 10.049, 12.639], [1.054, 4.991, 13.749], [7.587, 2.883, 12.142], [4.295, 1.884, 7.154], [8.795, 0.321, 13.385], [2.595, 9.152, 6.109], [4.532, 5.652, 7.469], [8.241, 4.316, 5.16], [0.747, 9.041, 8.027], [3.761, 2.614, 15.203], [2.308, 6.52, 11.196], [8.328, 9.105, 8.528], [1.275, 6.425, 12.493], [8.18, 1.117, 6.122], [0.695, 7.567, 5.75], [9.844, 1.242, 8.132], [0.072, 10.287, 5.928], [0.232, 5.026, 5.28], [1.364, 10.018, 10.346], [2.716, 5.594, 5.694], [6.854, 4.629, 5.975], [5.634, 1.477, 6.342], [7.288, 1.22, 8.533], [7.244, 4.146, 13.109], [9.772, 1.103, 6.48], [8.697, 8.196, 12.028], [5.046, 8.304, 6.922], [3.22, 8.6, 8.651], [10.231, 4.553, 12.812], [7.967, 7.527, 9.134], [6.85, 6.189, 6.485], [1.733, 8.775, 9.305], [0.929, 5.877, 7.708], [10.278, 2.436, 5.682], [10.494, 10.162, 11.232], [7.044, 1.832, 7.037], [9.108, 0.205, 17.863], [3.061, 3.059, 21.827], [5.4, 1.171, 18.512], [1.812, 6.551, 23.413], [5.916, 4.806, 23.837], [8.749, 0.118, 14.972], [2.702, 9.967, 19.739], [0.666, 4.802, 23.84], [1.813, 3.053, 23.413], [4.202, 1.299, 20.22], [8.311, 3.053, 21.827], [7.016, 1.427, 19.639], [6.93, 4.372, 19.295], [9.724, 8.301, 22.309], [7.063, 3.054, 23.414], [3.937, 6.648, 18.061], [2.946, 3.075, 19.712], [0.668, 8.302, 23.833], [4.475, 8.305, 22.309], [5.59, 10.055, 22.024], [4.15, 4.83, 20.081], [5.331, 4.987, 18.205], [5.87, 4.617, 16.399], [0.668, 1.304, 23.836], [8.31, 6.556, 21.827], [9.572, 1.262, 20.173], [1.249, 6.214, 17.969], [2.359, 7.828, 13.705], [3.109, 4.807, 23.785], [5.146, 8.262, 18.227], [0.338, 6.55, 22.024], [9.429, 5.766, 17.874], [4.368, 8.333, 20.108], [1.609, 4.745, 20.017], [8.337, 10.161, 19.7], [9.166, 8.408, 20.099], [0.34, 3.054, 22.023], [3.059, 10.053, 21.825], [9.617, 3.07, 18.233], [9.725, 4.802, 22.31], [1.583, 3.246, 17.993], [9.528, 4.721, 20.204], [0.324, 1.394, 18.228], [1.764, 8.258, 19.984], [8.36, 1.307, 23.785], [1.811, 10.052, 23.41], [7.854, 9.764, 16.5], [1.718, 1.338, 19.724], [6.795, 9.575, 18.461], [9.725, 1.304, 22.309], [5.917, 1.304, 23.839], [7.061, 6.554, 23.412], [8.281, 3.04, 19.741], [3.11, 8.304, 23.784], [2.621, 6.529, 19.637], [3.109, 1.305, 23.778], [1.399, 9.974, 17.994], [8.357, 4.805, 23.782], [4.475, 4.805, 22.31], [3.041, 4.77, 16.264], [8.36, 8.304, 23.785], [8.309, 10.055, 21.828], [10.39, 6.819, 16.379], [5.589, 3.054, 22.025], [3.06, 6.554, 21.827], [5.918, 8.306, 23.836], [6.432, 6.781, 18.454], [0.336, 10.053, 22.023], [9.1, 5.617, 15.325], [4.477, 1.304, 22.308], [7.063, 10.054, 23.414], [5.589, 6.556, 22.022], [2.158, 3.282, 16.092], [5.086, 0.792, 13.576], [3.468, 10.342, 15.731], [1.136, 8.685, 15.314], [4.124, 10.101, 18.248], [0.895, 3.803, 14.941], [8.002, 5.649, 13.983], [6.081, 0.975, 16.548], [4.584, 4.839, 14.809], [4.973, 1.847, 10.317], [1.741, 10.143, 16.221], [6.342, 6.5, 14.331], [0.274, 4.692, 18.654], [7.911, 1.622, 13.074], [9.004, 8.214, 16.588], [1.155, 2.929, 11.415], [4.696, 1.075, 15.286], [1.062, 1.35, 16.273], [8.235, 6.475, 19.531], [4.432, 2.934, 18.251], [3.978, 7.237, 14.774], [5.472, 8.817, 13.249], [1.188, 6.266, 14.797]]}, "structure_after_r2SCAN": {"cell_angstrom": [10.5, 10.5, 29.0], "elements": "Si O Si O Si O Si Si O O O Si O Si O O O Si O O O O Si O Si O O O O Si O O O O O O Si Si Si Si Si O O O O O Si O O O O O O O O O Si O O O Si Si O O O Si O Si O O Si Si O O Hf Hf O O Hf O Hf O O O O Hf Hf O Hf O Hf O O Hf O O O O O Hf O Hf O O O O Hf O O O O Hf O O Hf O O Hf Hf O O Hf O Hf Hf O Hf O O O Hf O O O Hf O O O O O O Hf Hf O Ti O O O O O Ti O Tb Ti Ti O Ti O O O Ti O Tb O O O O", "tags": "01010000111111011111110110011001001011101000011110000010000101001101001012122112212112211222111221112121111122121111221112221212122122122212122211111111111111111111111", "positions_angstrom": [[3.743, 9.258, 7.258], [6.516, 2.544, 11.013], [0.996, 9.025, 6.417], [2.802, 5.026, 10.573], [5.669, 6.847, 7.424], [3.729, 0.395, 7.472], [1.188, 6.043, 6.097], [9.689, 3.949, 5.866], [8.897, 6.888, 12.908], [10.288, 8.61, 11.54], [4.872, 0.112, 10.968], [8.649, 0.24, 8.848], [1.532, 7.327, 9.975], [2.685, 3.724, 11.542], [6.398, 7.084, 8.849], [0.109, 4.703, 9.986], [2.692, 4.356, 13.074], [10.401, 3.805, 11.311], [8.993, 3.08, 11.152], [7.919, 7.802, 10.71], [3.878, 2.699, 11.326], [3.135, 9.665, 12.954], [3.985, 4.706, 6.219], [8.229, 9.463, 12.802], [5.652, 7.896, 14.415], [5.349, 4.508, 5.293], [6.988, 3.467, 7.127], [10.41, 0.472, 12.585], [6.174, 8.646, 15.79], [10.188, 5.199, 8.532], [9.614, 4.097, 7.493], [9.243, 0.216, 10.344], [8.946, 6.193, 8.816], [3.477, 3.138, 6.457], [3.524, 7.359, 11.799], [4.702, 2.614, 8.539], [4.653, 10.041, 12.51], [1.195, 5.02, 13.668], [7.687, 2.849, 12.088], [4.295, 1.884, 7.154], [8.941, 0.332, 13.346], [2.595, 9.152, 6.109], [4.532, 5.652, 7.469], [8.241, 4.316, 5.16], [0.747, 9.041, 8.027], [3.98, 2.616, 15.052], [2.38, 6.513, 11.087], [8.325, 9.107, 8.496], [1.396, 6.392, 12.415], [8.18, 1.117, 6.122], [0.695, 7.567, 5.75], [9.844, 1.242, 8.132], [0.072, 10.287, 5.928], [0.232, 5.026, 5.28], [1.423, 10.042, 10.297], [2.716, 5.594, 5.694], [6.854, 4.629, 5.975], [5.634, 1.477, 6.342], [7.288, 1.22, 8.533], [7.317, 4.103, 13.056], [9.772, 1.103, 6.48], [8.792, 8.182, 11.993], [5.046, 8.304, 6.922], [3.22, 8.6, 8.651], [10.356, 4.529, 12.774], [7.97, 7.536, 9.128], [6.85, 6.189, 6.485], [1.738, 8.766, 9.291], [0.929, 5.877, 7.708], [10.278, 2.436, 5.682], [10.551, 10.171, 11.17], [7.044, 1.832, 7.037], [9.32, 0.215, 17.708], [3.269, 3.09, 21.651], [5.616, 1.186, 18.352], [2.021, 6.582, 23.237], [6.124, 4.836, 23.661], [8.999, 0.204, 14.932], [2.908, 9.985, 19.566], [0.874, 4.833, 23.664], [2.021, 3.084, 23.237], [4.422, 1.334, 20.047], [8.519, 3.084, 21.651], [7.24, 1.46, 19.452], [7.146, 4.392, 19.097], [9.932, 8.332, 22.133], [7.271, 3.084, 23.238], [4.135, 6.672, 17.868], [3.175, 3.094, 19.536], [0.876, 8.333, 23.658], [4.683, 8.336, 22.133], [5.798, 10.086, 21.848], [4.368, 4.855, 19.891], [5.549, 5.012, 18.016], [6.102, 4.661, 16.209], [0.876, 1.335, 23.66], [8.518, 6.587, 21.651], [9.791, 1.292, 19.998], [1.452, 6.253, 17.822], [2.502, 7.836, 13.59], [3.317, 4.838, 23.609], [5.333, 8.279, 18.03], [0.546, 6.581, 21.848], [9.634, 5.761, 17.712], [4.558, 8.344, 19.927], [1.83, 4.764, 19.848], [8.548, 10.189, 19.536], [9.392, 8.446, 19.934], [0.549, 3.085, 21.847], [3.267, 10.084, 21.65], [9.839, 3.093, 18.063], [9.933, 4.832, 22.134], [1.819, 3.259, 17.832], [9.743, 4.746, 20.03], [0.532, 1.412, 18.069], [1.964, 8.284, 19.795], [8.568, 1.338, 23.609], [2.019, 10.083, 23.234], [8.03, 9.803, 16.374], [1.936, 1.36, 19.552], [6.992, 9.586, 18.322], [9.934, 1.335, 22.133], [6.125, 1.334, 23.663], [7.269, 6.585, 23.236], [8.498, 3.076, 19.565], [3.318, 8.334, 23.608], [2.841, 6.563, 19.466], [3.317, 1.336, 23.602], [1.608, 10.004, 17.813], [8.565, 4.836, 23.606], [4.683, 4.836, 22.134], [3.281, 4.783, 16.092], [8.568, 8.335, 23.609], [8.517, 10.086, 21.652], [10.557, 6.853, 16.261], [5.797, 3.085, 21.849], [3.268, 6.585, 21.651], [6.126, 8.337, 23.66], [6.62, 6.807, 18.279], [0.544, 10.084, 21.847], [9.277, 5.636, 15.21], [4.685, 1.334, 22.132], [7.271, 10.085, 23.238], [5.797, 6.587, 21.846], [2.379, 3.302, 15.949], [5.251, 0.783, 13.414], [3.683, 10.34, 15.594], [1.289, 8.738, 15.132], [4.33, 10.127, 18.086], [1.059, 3.844, 14.878], [8.151, 5.612, 13.9], [6.298, 0.964, 16.392], [4.814, 4.812, 14.59], [5.06, 1.845, 10.277], [1.932, 10.181, 16.039], [6.514, 6.526, 14.169], [0.5, 4.706, 18.494], [7.991, 1.578, 13.01], [9.156, 8.23, 16.454], [1.277, 2.931, 11.33], [4.904, 1.073, 15.134], [1.262, 1.38, 16.11], [8.444, 6.517, 19.355], [4.653, 2.945, 18.064], [4.144, 7.231, 14.607], [5.609, 8.809, 13.078], [1.362, 6.295, 14.714]]}, "notes_on_the_results": {"known_limit": "Where our DFT code holds a lanthanide's 4f shell in the core, it uses pslibrary's PAW files with an added f projector. That projector was set by agreement with VASP, so a repeat in VASP isn't wholly independent. "}, "run_times": ["melt and quench of 2 cells with the learned potential PET-MAD, 64 runs (167 atoms): 2,082 to 5,155 s each on 4 vCPUs (AMD EPYC, Intel Xeon).", "r²SCAN relaxation in our DFT code, 128 runs (167 atoms): 120 to 1,335 s each on 16 vCPUs (AMD EPYC, Intel Xeon).", "HSE06 single point in our DFT code, 4 runs (167 atoms): 457 to 1,070 s each on 16 vCPUs (AMD EPYC, Intel Xeon)."]}